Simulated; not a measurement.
{"formula": "LiTaO3", "space_group": "R-3", "property": "lattice thermal conductivity", "of": {"temperature_K": 300}, "method": {"name": "the phonons' Boltzmann equation with three-phonon, four-phonon and isotope scattering, and wave-like tunnelling between branches, on forces from r²SCAN", "program": "The DFT code, phono3py 4.13 and FourPhonon 1.3, with our own scripts for the force constants", "known_error": "In our tests near 300 K, some in PBEsol, crystals that were too anharmonic for this method or had imaginary modes came out at 0.3 to 4 times the measured value."}, "notes": ["The crystal is taken as perfectly ordered, and any mixing of its elements on one kind of site, as in a solid solution, would usually lower the conductivity, and greatly if their masses differ widely.", "Wavevectors q are in the reciprocal axes of the conventional cell.", "The values leave out spin–orbit coupling.", "The remaining notes are on the crystal's structure and ground state.", "In a wide-gap oxide of Ti, V, Nb, Ta, Mo or W, the gap in r²SCAN is typically 0 to 15% below the measured edge of absorption, by our tests."], "caution": "Some of these results are doubtful; see the notes after them.", "values": {"conductivity_W_per_m_K": null}, "structure": {"cell": {"a": 5.213, "c": 14.243}, "sites": [["Li", "6c", 0, 0, 0.1414], ["Ta", "6c", 0, 0, 0.3522], ["O", "18f", 0.0162, 0.3794, 0.9226]], "relaxed_in": "r²SCAN", "starting_structure": "a calculated one from the Open Quantum Materials Database"}, "ground_state": {"method": "r²SCAN", "program": "dft", "energy_above_hull_meV_per_atom": 53, "magnetic_order": "none"}, "notes_on_the_results": {"notes": ["The conductivity isn't settled, since at 300 K the calculated widths of its phonons are on average 8.5% of their frequencies, and we trust this perturbation theory only up to 8%. Without four-phonon scattering, whose calculated rates are unsure once they are so high, the mean width would be 4.1%. The fitted force constants give no imaginary phonon.", "The solution itself came to 2.47 W/(m K), as a mean over directions. That and the figures below may be far off, and count as no values. In our tests, crystals that were too anharmonic mostly came out at 0.4 to 0.9 times their measured conductivities, but CuI at 4 times. The force constants were fitted to the forces in 142 randomly displaced supercells, with Born charges found by perturbation theory with r²SCAN.", "By direction, the solution came to 2.78 W/(m K) in the plane of a and b, and 1.86 along c.", "The heat capacity is 2.81 MJ/(m³ K). In displacements as large as classical thermal motion's, the cubic forces are 15% of the harmonic ones. The strongest bonds set that figure, which says little of a loosely held atom. Over all the modes, most of which carry little heat, the phonons' widths are on average 8.5% of their frequencies, and would be 4.1% without four-phonon scattering. Four-phonon collisions make 22% of the scattering of those that carry the heat.", "Half of the heat is carried by phonons below 65 cm⁻¹, and nine tenths below 348, in a spectrum that reaches 810. Half is carried by free paths of over 8.6 nm, in modes that hold 1.7% of the heat capacity. Half is carried by phonons that are faster than 2.7 km/s, and half by those that live longer than 3.1 ps. These medians follow whichever modes still carry the heat, so more scattering can raise them.", "By frequency, in steps of 100 cm⁻¹ from zero, the shares of the heat are 75, 11, 3, 3, 2 and 2%, with 4% above 600. By branch, counted from the lowest at each wavevector, the first 6 carry 17, 35, 25, 8, 0 and 0%, and the other 24 together 15%.", "These are the 8 modes with the largest shares of the heat on this mesh of 1,089 wavevectors, each with its number of equivalent wavevectors, its frequency, speed and lifetime, and their joint share: branch 3 at q = (1/11, 0, 0), ×6, 39 cm⁻¹, 5.7 km/s, 6.9 ps, 3.8%; branch 2 at q = (1/11, 0, 0), ×6, 20 cm⁻¹, 2.9 km/s, 18 ps, 2.6%; branch 3 at q = (1/11, 0, 1/3), ×6, 43 cm⁻¹, 4.9 km/s, 4.6 ps, 1.9%; branch 2 at q = (0, 1/11, 2/3), ×6, 37 cm⁻¹, 5.3 km/s, 4.6 ps, 1.6%; branch 3 at q = (0, 1/11, 1/3), ×6, 39 cm⁻¹, 4.7 km/s, 4.3 ps, 1.6%; branch 2 at q = (0, 1/11, 1/3), ×6, 32 cm⁻¹, 3.1 km/s, 9.3 ps, 1.5%; branch 2 at q = (1/11, 0, 1/3), ×6, 32 cm⁻¹, 3.2 km/s, 8.1 ps, 1.5%; branch 3 at q = (0, 0, 1/3), ×2, 33 cm⁻¹, 4.0 km/s, 11 ps, 1.4%. The modes nearest Γ also stand for the longer waves that the mesh misses, so their shares, and those of the lowest frequencies, depend on the mesh. The four-phonon rates are sampled at random, so the lifetime and share of a mode that is scattered mostly that way can be far off.", "It would be 29% higher without four-phonon scattering, the same with one isotope of each element, and 2% lower by relaxation times, which treat every collision as resisting the flow. Tunnelling between modes gives 20% of it, or 0.49 W/(m K), which is left out of the shares of the heat above. Our own correction for the longest sound waves, which phono3py's mesh samples poorly, gives 7% of the conductivity. In grains of 100 nm, whose walls scatter every phonon, it is 2.24 W/(m K), or 91% as much. That includes 0.49 W/(m K) of tunnelling, which was calculated again with the walls' scattering added to the modes' widths. Of the heat in those grains, tunnelling aside, half is carried below 67 cm⁻¹ and nine tenths below 376, and the lowest three branches carry 74%. With tunnelling, the conductivity within such a grain is 2.52 W/(m K) along a, 2.52 along b and 1.69 along c. Tunnelling isn't calculated again for the mean values without four-phonon scattering and with one isotope of each element, but is held at 0.49 W/(m K).", "By the fitted force constants, the lowest optical mode at Γ is 120 cm⁻¹, moving the atoms mostly along c, with 96% of its kinetic energy on Ta; and the lowest mode of the waves that double the cell, at q = (0, 0, 3/2), is 35 cm⁻¹, moving the atoms mostly perpendicular to c, with 81% of its kinetic energy on Ta and 17% on O. Under 40 cm⁻¹ the fit can be off by tens of cm⁻¹, and can hide a weak instability. A mode can be low because its atoms are heavy, so these shares needn't show which atom is held most loosely.", "At 300 K its phonons are strongly damped. Heat then also shifts their frequencies, which is left out, and can change the value by a third or more.", "A separate calculation of its harmonic spectrum, by frozen waves, found no imaginary mode at its own wavevectors.", "The remaining notes are on the crystal's structure and ground state.", "The crystal lies 53 meV per atom above another structure of this formula, a measured one (COD 2101846) in space group R3c."]}, "run_times": {"this_property": ["Drawing of randomly displaced supercells: 1 s on 4 vCPUs (AMD EPYC).", "r²SCAN single point, 144 runs: from 10 s (30 atoms, 9 k-points) to 34 s (50 atoms, 9 k-points) on 4 vCPUs (Intel Xeon), summing to 50 min.", "r²SCAN single point, 2 runs (50 atoms, 12 k-points): 9 to 18 s each on 16 vCPUs (Intel Xeon).", "r²SCAN DFPT permittivity and Born charges with their ground state (10 atoms, 98 k-points, further k-points of its own for the field's response): 8 s on 16 vCPUs (Intel Xeon).", "phono3py and FourPhonon, phonon Boltzmann transport with three-phonon scattering and randomly sampled four-phonon processes, after a fit of force constants to given forces (10 atoms, 1,089 three-phonon q-points): 3.6 min on 16 vCPUs (AMD EPYC).", "Together these used 4.4 vCPU-hours."]}}